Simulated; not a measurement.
{"material": "amorphous Si₈₇Al₁₃ oxynitride with 43% N", "nominal_atomic_percent": {"Al": 5.01, "N": 26.41, "O": 35.01, "Si": 33.56}, "how_its_cells_were_made": "The learned potential PET-MAD-S 1.6 cooled 6 melts of about 99 atoms (starting temperature 3600 to 4400 K) at 79 to 96 K/ps, with its pressure corrected to DFT's, to 45% of their starting temperature, and then to 300 K in a few ps. VASP, in r²SCAN+rVV10 without spin, then relaxed each glass's atoms and volume at 0 K. Springs kept the hot anions from pairing. So fast a quench leaves more disorder than a real glass has, and the composition may really crystallise or unmix.", "cells": 6, "density": {"method": "The volume that VASP's r²SCAN+rVV10 gave after the learned potential's quench.", "known_error": "It was 4% from the measured density (root mean square) in 45 oxide glasses and dense films.", "g_per_cm3": 2.72}, "thermal_conductivity": {"method": "Calculated by the harmonic theory of Allen and Feldman, in r²SCAN+rVV10 without spin, by our plane-wave PAW DFT code. That relaxed each cell's atoms again at its volume, to 0.003 eV/Å, and found its force constants by perturbation theory, at 500 eV and Γ. They were interpolated to 4×4×4 wavevectors, with the long-ranged forces of the Born charges. A mode's diffusivity sums its couplings to the others by the heat flux, and we gave that sum's delta function a Gaussian's standard deviation of 1.6 to 1.7 meV, which is four spacings of the lower half of the modes. The modes have Bose–Einstein statistics, and the structure is frozen at every temperature. Anharmonicity, the long free paths of sound waves, any electrons' heat and a film's interfaces are left out.", "known_error": "It usually reads low, and it failed its check on films. For about 55 bulk oxide glasses at room temperature, it gave a median 0.8 of the measured value, and 0.65 to 1.1 for eight in ten. About a quarter of those were measured as diffusivities, which we multiplied by our own heat capacities. For 19 oxide and nitride films the median was 0.8 too, but that range was 0.5 to 1.6, and it predicted the changes between one laboratory's films no better than assuming none. In–Zn and In–Ga–Zn oxides read 0.45 to 0.75, and no oxide of Hf or Zr could be checked. Other temperatures are nearly unchecked, and the cold values can be much lower still, as Si₃N₄'s was at 100 K.", "numerical_tests": "In tests on three to fourteen oxide cells each, other k-points, a higher cutoff or HSE06 moved the value at 300 K by under 2%. Twice the atoms moved Al₂O₃'s by 2%, and SiO₂'s by −1 ± 8%. VASP's force constants, with our own sum, agreed within 3% in two cells.", "cautions": ["Some of these results are doubtful; see the notes after them."], "at_300_k_w_per_m_k": 1.1, "its_standard_error_over_the_cells": 0.03, "by_cell_at_300_k_w_per_m_k": {"1": 1.21, "2": 1.06, "3": 1.13, "4": 1.02, "5": 1.04, "6": 1.1}, "thermal_diffusivity_at_300_k_mm2_per_s": 0.562, "by_temperature_w_per_m_k": {"100 K": 0.441, "150 K": 0.68, "200 K": 0.86, "250 K": 0.994, "300 K": 1.1, "400 K": 1.24, "500 K": 1.32, "600 K": 1.38}, "notes_on_the_results": {"cautions": ["In cells 2 and 6, halving or doubling the Gaussian changes the value at 100 K by 10%."]}}, "minimum_thermal_conductivity": {"method": "Cahill and Pohl's formula, for comparison, with the speeds of sound from Voigt's averages of VASP's r²SCAN+rVV10 elastic constants. For those a learned potential proposed how the ions follow a strain.", "known_error": "For about 75 oxides and nitrides, the value at 300 K was a median 1.0 times the measured one, and 0.7 to 1.6 for eight in ten. Such cells' Young's moduli average about a fifth under the measured ones, so the speeds are probably a tenth low.", "longitudinal_and_transverse_speeds_km_per_s": [8.04, 4.65], "at_300_k_w_per_m_k": 1.4, "at_high_temperature_w_per_m_k": 1.8}, "thermodynamics": {"method": "Our harmonic sums over the same r²SCAN+rVV10 modes of our DFT code, at constant volume.", "known_error": "They weren't checked against measurements. They leave out anharmonicity, expansion, the glass transition and the configurational entropy.", "heat_capacity_j_per_g_k": {"100 K": 0.206, "150 K": 0.36, "200 K": 0.497, "250 K": 0.616, "300 K": 0.716, "400 K": 0.867, "500 K": 0.968, "600 K": 1.04}, "vibrational_entropy_at_300_k_j_per_k_and_mole_of_atoms": 11.8, "zero_point_energy_mev_per_atom": 106.0}, "vibrations": {"method": "Our sums over the same harmonic r²SCAN+rVV10 modes and Allen–Feldman diffusivities of our DFT code, with the cells pooled. A participation ratio is 1 where all atoms share a mode's energy equally.", "known_error": "They weren't checked against measurements. In four cells of various glasses, VASP's wavenumbers agreed within about 5 cm⁻¹ (root mean square). So small a cell describes the lowest band poorly, and overstates a localised mode's participation ratio.", "columns": ["per cent of the modes", "their mean diffusivity in mm²/s", "per cent of the conductivity at 300 K", "their mean participation ratio at Γ", "per cent of the infrared intensity at Γ, by the Born charges of every cell"], "by_wavenumber_per_cm": {"0 to 100": [2.3, 1.387, 9.5, 0.31, 0.1], "100 to 200": [9.6, 0.797, 22.5, 0.48, 0.5], "200 to 300": [12.6, 0.667, 23.0, 0.47, 1.6], "300 to 400": [13.5, 0.573, 19.0, 0.49, 4.3], "400 to 500": [11.4, 0.446, 10.9, 0.46, 7.4], "500 to 600": [7.4, 0.407, 5.4, 0.41, 4.5], "600 to 700": [7.3, 0.335, 3.6, 0.34, 5.9], "700 to 800": [8.4, 0.245, 2.4, 0.31, 10.5], "800 to 900": [7.7, 0.205, 1.4, 0.24, 18.8], "900 to 1000": [6.6, 0.209, 0.9, 0.18, 21.2], "1000 to 1100": [7.1, 0.242, 0.9, 0.19, 14.9], "1100 to 1200": [4.7, 0.246, 0.5, 0.14, 7.4], "1200 to 1300": [1.4, 0.166, 0.1, 0.05, 2.2], "1300 to 1400": [0.1, 0.046, 0.0, 0.02, 0.4], "1400 to 1500": [0.1, 0.036, 0.0, 0.02, 0.2]}}, "dielectric_response": {"method": "Perturbation theory in r²SCAN+rVV10 by our DFT code, on a shifted 2×2×2 mesh, with the ions' part from the harmonic modes at Γ. One soft mode can dominate that part in a cell, so these are medians over every cell.", "known_error": "These weren't themselves checked against measurements. In 356 oxide cells both constants were a median 2% above those of a method in VASP, whose static constant erred by about 25% against measured oxides. That one was 1.6 to 1.8 times too high for five of nine films with much La or Zr, and only 0.4 to 0.6 of the four highest measured constants, those of Nb₂O₅, SrTa₂O₆, LaLuO₃ and a bismuth borate.", "electronic_dielectric_constant": 3.0, "static_dielectric_constant": 6.28, "mean_born_charges_e": {"Al": 2.75, "N": -2.18, "O": -1.82, "Si": 3.2}}, "run_times": ["r²SCAN+rVV10 relaxation, perturbation theory with a field and Allen–Feldman sums in our DFT code, 6 runs (96 to 101 atoms): 310 to 399 s each on 16 vCPUs (AMD EPYC)."]}